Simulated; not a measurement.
{"formula": "Rb2Ba3I8", "space_group": "C2/m", "property": "Bader charges", "method": {"name": "r²SCAN+rVV10, with Bader's analysis of the density", "program": "our DFT code", "known_error": "In our tests on over 100 crystals, our DFT code's and VASP's mean charges of an element differed by 0.01 e in the median, and by about 0.3 e at most, in perchlorates, where our DFT code's match a calculation with all the electrons."}, "notes": ["A Bader charge is not an oxidation state: in a salt it's usually smaller, and in an alloy it also counts how the atoms share the space.", "Our own script averages the atoms' charges, and gives any maximum of the density on a bond between two like atoms of a non-metal or metalloid to those atoms.", "The values leave out spin–orbit coupling.", "The remaining notes are on the crystal's structure and ground state.", "The gap of a halide in r²SCAN+rVV10 is typically 25 to 35% too narrow, by our tests.", "With spin–orbit coupling a gap in r²SCAN+rVV10 is usually too narrow, so it needn't be nearer the real one than the gap without."], "values": {"mean_charges_e": {"Rb": 0.85, "Ba": 1.51, "I": -0.78}, "mean_basin_volumes_Å3": {"Rb": 30.7, "Ba": 29.7, "I": 60.5}}, "structure": {"cell": {"a": 17.814, "b": 10.119, "c": 8.564, "beta": 109.69}, "sites": [["Rb", "4i", 0.267, 0, 0.8428], ["Ba", "2a", 0, 0, 0], ["Ba", "4h", 0, 0.261, 0.5], ["I", "4i", 0.1108, 0, 0.418], ["I", "4i", 0.378, 0, 0.5556], ["I", "8j", 0.1176, 0.2312, 0.9072]], "relaxed_in": "r²SCAN+rVV10", "starting_structure": "a calculated one from the Alexandria database"}, "ground_state": {"method": "r²SCAN+rVV10", "program": "our DFT code", "energy_above_hull_meV_per_atom": 98, "magnetic_order": "none"}, "notes_on_the_results": {"notes": ["The basins leave out 13% of the cell, where the density is under 0.001 electrons per bohr³."]}, "run_times": {"this_property": ["Our DFT code, r²SCAN+rVV10 single point with Bader charges (13 atoms, 60 k-points): 32 s on 16 vCPUs (Intel Xeon)."]}}